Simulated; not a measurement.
{"formula": "Zr2P3S", "space_group": "P4mm", "property": "optical response and colour of a metal", "method": {"name": "r²SCAN", "program": "dft", "known_error": "In our tests on 21 metals, its reflectance near 633 nm missed the measured one by 4 percentage points in the median, but by 19 to 28 in copper, TiN and AuAl₂, and in an earlier test by 38 in VN."}, "notes": ["The spectrum is that of independent particles, without local fields or spin–orbit coupling. The free electrons' damping isn't calculated, but taken as 0.1 eV. The transitions between bands are smeared by 0.1 eV, and their lifetimes, which would smooth peaks and dips, are left out.", "A reflectance is a flat surface's at normal incidence, and the colour is that of its mirror reflection in daylight. They and ε are means over polarisations. The film is free-standing and has that mean ε, and the sunlight is AM1.5G. The sphere is far smaller than the wavelength, and a value for a range is a mean over photon energy.", "The lowest plasmon is taken as the first energy at which ε₁ rises through zero with an ε₂ under 2, or under 5 if that zero is sharp. The strongest peak of energy loss can lie far higher. Over 8 eV ε₁ often grazes zero, so the plasmon can be many eV wide, and another zero could have counted. Its energy hasn't been tested against measurement."], "structure": {"cell": {"a": 3.603, "c": 7.849}, "sites": [["Zr", "1a", 0, 0, 0], ["Zr", "1b", 0.5, 0.5, 0.4688], ["P", "1a", 0, 0, 0.3558], ["P", "2c", 0.5, 0, 0.7363], ["S", "1b", 0.5, 0.5, 0.1105]], "relaxed_in": "r²SCAN", "starting_structure": "a calculated one from the Materials Project"}, "values": {"unscreened_plasma_energy_of_free_electrons_eV": 4.91, "least_unscreened_plasma_energy_over_polarisations_eV": 1.08, "polarisation_of_plasmon_and_onset": "across c", "lowest_plasmon_eV": 19.9, "interband_onset_eV": null, "reflectance_percent": {"450 nm": 50, "550 nm": 54, "633 nm": 52, "650 nm": 51}, "permittivity_at_633_nm": {"ε1": 12, "ε2": 23}, "interband_ε2": {"0.5 eV": 8.6, "0.75 eV": 7.8, "1 eV": 11, "1.25 eV": 13, "1.5 eV": 15, "2 eV": 23, "3 eV": 15, "5 eV": 14}, "colour_CIELAB": {"L*": 78, "a*": -2, "b*": 4, "C*": 4}, "sunlight_absorbed_by_an_opaque_piece_percent": 47, "daylight_through_a_10_nm_film_percent": 20, "width_of_hyperbolic_range_eV": 0.6, "absorption_of_a_small_sphere_in_water_um2_per_um3": {"400 to 700 nm": 11, "700 to 1350 nm": 4.9}, "mean_interband_ε2_from_800_to_2500_nm": 11}, "ground_state": {"method": "r²SCAN", "program": "dft", "energy_above_hull_meV_per_atom": 37, "magnetic_order": "none"}, "notes_on_the_results": {"notes": ["The free electrons' plasma energy is 4.91 eV (6.0 across c and 1.1 along c). The plasmon is given for light polarised across c, where the crystal conducts best. That polarisation's ε₁ first rises through zero at 1.19 eV, but with an ε₂ of 17 that is too damped to count as a plasmon. The lowest zero that is sharp, or has little loss, is the plasmon at 19.90 eV.", "Up to 8 eV, the mean ε₂ of the transitions between bands has a local peak of 23 at 2.1 eV. For light polarised across c, the ε₂ of the transitions between bands is already over 1 at 0.3 eV, the lowest energy that is looked at, so no onset is given. A clear window, in which it stays under 1 just above the plasmon, is looked for only where the plasmon lies under 5 eV.", "At 633 nm, depending on the polarisation, it reflects 55% across c and 46% along c, a contrast of 9 points.", "The absorption of a small sphere of it in water has no strong, clear peak between 0.5 and 5 eV, but rises to 36 μm² per μm³ by 5 eV. The sphere's plasmon needs ε₁ near −3.5 and a small ε₂.", "From 0.3 eV, the lowest energy that is looked at, to 0.90 eV the crystal is hyperbolic: ε₁ is negative for one polarisation and positive for another, and in both larger in size than ε₂. The loss matters least at 0.42 eV, where ε is −161 + 57i across c and 17 + 3.2i along c. Its upper end is set by the negative ε₁, and just beyond it ε is −16 + 16i across c."]}, "run_times": {"this_property": ["r²SCAN single point with independent-particle optics (6 atoms, 576 k-points, 65 bands, k·p interpolation between the k-points): 49 s on 4 vCPUs (AMD EPYC)."]}}